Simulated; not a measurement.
{"compound": "Fe(C6H6NO2)3", "formula": "C18H18FeN3O6", "g_per_mol": 428.2, "ligands_with_charges_guessed_from_their_bond_lengths": {"C6H6NO2": "CC(=O)C(C#N)=C(C)[O-], bound by 2 O"}, "crystal": "The start is a measured structure (Burrows et al., 2007, doi:10.1039/b702074k; COD 7005411). As it's used here, it's in P2_1/c and is made of molecules, with 8 C18H18FeN3O6 in a primitive cell.", "method": "Plane-wave PAW DFT in VASP 6.6.1, at 520 eV, without spin–orbit coupling. rev-vdW-DF2 relaxed the crystal, with its cell and in its starting symmetry unless a mode at Γ proved clearly unstable, and the free molecule. r²SCAN-D4, r²SCAN+rVV10 and, in all but the dearest crystals, PBE0-D4 are single points on those structures. The compound is taken to stay this crystal and to evaporate whole: melting, other crystal forms, the loss of a ligand and decomposition weren't calculated, so a value doesn't show that it can be sublimed. Each molecule is in a cube that keeps it over 9 Å from its images, with a dipole correction. The crystal's k-mesh is 2×1×1 for its energies, in a primitive cell of 12.8×15.4×20.6 Å, and repeats over at least 10.5 Å for its relaxation. This crystal has no PBE0-D4, as it would probably have taken over 10 hours on the one machine of 32 CPUs that a run has. No larger or smaller molecule was tried in the vapour. Its vibrations weren't calculated, so it has no vapour pressure, and the crystal's stability is untested.", "known_errors": ["In a check against measurements, rev-vdW-DF2 met our marks for enthalpies and temperatures, but missed our mark for changes between like compounds. They're mostly halides, carbonyls, cyclopentadienyls and β-diketonates, with no amide or alkoxide. Some vibrations, single points and gases' shapes were redone after its first scores.", "On 69 measured crystals the enthalpy's mean error was 13% in rev-vdW-DF2, 13% in r²SCAN-D4, 19% in r²SCAN+rVV10 and 11% in PBE0-D4, with biases of +8%, +3%, +17% and +3%. Part of that is the measurements', as two of one compound differ by 13% on average, in the 39 that have several. In rev-vdW-DF2 the change between 92 like pairs was off by 14 kJ/mol (81% of its mean size), with the right sign in 40 of the 53 changes of 10 kJ/mol or more.", "On 29, the kelvins at which a measured pressure is reached were off by 8%, 12%, 8% and 12%, in that order of methods, and the pressures by a mean 1.0, 1.6, 1.0 and 1.7 powers of ten. For the 16 metal-organics, hypothetical packings included, log10 of the calculated pressure over the measured one averaged +1.2, +1.9, +0.1 and +2.4, and 9 M(acac)3's entropies of sublimation were 12 to 20% too high, which r²SCAN+rVV10's high enthalpies offset.", "Hypothetical packings were off by 24% in 25 enthalpies and 15% in 6 temperatures, in rev-vdW-DF2. The worst temperature, ZrBr4's, was off by -44%.", "A second DFT program, our DFT code, repeated 44 early crystals' static energies on the same structures. It differed by a mean 1.5% in r²SCAN+rVV10, but was always lower in rev-vdW-DF2: by 4 to 7% for compounds with carbon, and by up to 18% for halides.", "In small crystals, 680 eV (six tested) or finer grids (five) moved the static energies by 0.6% at most. Another 3 Å on the least vacuum and the mesh's least repeat (eleven) moved them by up to 0.3%, or 2% in SbI3. A larger cell for the vibrations moved six crystals' entropies by up to 1.6%, and their lowest optical modes by up to 7%, but in 39 whose first cell had forces of over 0.04 eV/Å it moved the entropy by up to 6%, and in 17 of those a low mode by 10 to 58%. ", "For a random 30 early molecules of over 35 atoms, a longer search of the gas's shapes, from another seed, gained at most 0.6 kJ/mol (0.3% of the static energy). "], "spin": {"net_unpaired_electrons": "5", "about": "The lowest that was found in r²SCAN, for the molecule in its starting shape. It's held in both phases, with the crystal's molecules parallel.", "others_in_kJ_per_mol_above_it": {"1": 81, "3": 85}}, "sublimation": [{"change": "Fe(C6H6NO2)3, crystal → Fe(C6H6NO2)3, gas", "static_energy_kJ_per_mol": {"rev-vdW-DF2": 180.8, "r²SCAN-D4": 172.0, "r²SCAN+rVV10": 191.6, "range": "19.6 kJ/mol, 11% of their mean size"}, "enthalpy_at_298_K_kJ_per_mol_guessed_as_2RT_less": {"rev-vdW-DF2": 175.9, "r²SCAN-D4": 167.1, "r²SCAN+rVV10": 186.6, "range": "19.5 kJ/mol, 11% of their mean size"}}], "parts_of_the_first_static_energy_kJ_per_mol": {"parting_the_rigid_molecules_in_rev-vdW-DF2": 191.8, "their_relaxing_in_the_gas_in_rev-vdW-DF2": -11.0, "the_D4_term_of_r²SCAN-D4": 91.3}, "in_rev-vdW-DF2": {"mean_bonds_Å": {"measured": {"Fe–O": 1.99}, "relaxed_crystal": {"Fe–O": 2.013}, "gas": {"Fe–O": 2.013}}, "crystal": {"density_g_per_cm3": 1.493, "short_contacts_between_molecules_Å": {"N···H": 2.41, "C···H": 2.67, "H···H": 2.1, "Fe···C": 4.25}, "space_group": "P2_1/c", "hall_symbol": "-P 2ybc", "cell_Å_and_degrees": [15.376, 12.829, 20.988, 90.0, 113.023, 90.0], "fractional_sites": "Fe 0.8083 0.3050 0.9607; Fe 0.3301 0.3059 0.9943; O 0.7552 0.1669 0.9177; O 0.9336 0.2484 0.9671; O 0.6761 0.3561 0.9356; O 0.8004 0.3747 0.8721; O 0.8762 0.4338 0.0114; O 0.8200 0.2589 0.0552; O 0.2389 0.3368 0.0400; O 0.4269 0.3117 0.0915; O 0.2893 0.1549 0.9914; O 0.4304 0.2492 0.9646; O 0.2255 0.3160 0.8994; O 0.3621 0.4507 0.9763; N 0.9580 0.9103 0.8875; N 0.5117 0.5266 0.7232; N 0.0473 0.4207 0.2542; N 0.3294 0.2390 0.2749; N 0.4167 0.8948 0.8956; N 0.2155 0.6036 0.7547; C 0.9266 0.9877 0.8992; C 0.5712 0.4860 0.7699; C 0.9950 0.4012 0.1977; C 0.8909 0.0805 0.9166; C 0.6421 0.4359 0.8266; C 0.9330 0.3779 0.1287; C 0.7924 0.0866 0.9026; C 0.9560 0.1639 0.9456; C 0.6176 0.4027 0.8823; C 0.7326 0.4199 0.8239; C 0.9251 0.4514 0.0753; C 0.8770 0.2853 0.1159; C 0.7291 0.9958 0.8706; C 0.0553 0.1530 0.9504; C 0.5201 0.4232 0.8792; C 0.7496 0.4543 0.7615; C 0.9732 0.5551 0.0919; C 0.8815 0.2152 0.1742; C 0.3308 0.2601 0.2210; C 0.4028 0.9764 0.9147; C 0.2354 0.5458 0.8015; C 0.3320 0.2853 0.1556; C 0.3841 0.0728 0.9397; C 0.2603 0.4771 0.8588; C 0.2455 0.3172 0.1013; C 0.4207 0.2863 0.1483; C 0.3059 0.0769 0.9602; C 0.4452 0.1593 0.9452; C 0.2089 0.3816 0.8505; C 0.3336 0.5084 0.9223; C 0.1568 0.3288 0.1144; C 0.5114 0.2594 0.2070; C 0.2384 0.9871 0.9434; C 0.5284 0.1471 0.9256; C 0.1312 0.3564 0.7825; C 0.3790 0.6131 0.9286; H 0.7398 0.9346 0.9101; H 0.7457 0.9615 0.8286; H 0.6547 0.0203 0.8504; H 0.0983 0.2201 0.9768; H 0.0558 0.1456 0.8981; H 0.0870 0.0811 0.9784; H 0.5067 0.3775 0.9185; H 0.4658 0.4055 0.8276; H 0.5145 0.5069 0.8894; H 0.8256 0.4561 0.7731; H 0.7150 0.3982 0.7192; H 0.7177 0.5308 0.7422; H 0.0293 0.5585 0.0716; H 0.0046 0.5725 0.1475; H 0.9209 0.6151 0.0643; H 0.8100 0.1867 0.1645; H 0.9108 0.2541 0.2248; H 0.9260 0.1475 0.1743; H 0.1111 0.3867 0.0780; H 0.1708 0.3508 0.1682; H 0.1182 0.2538 0.1044; H 0.5412 0.1914 0.1904; H 0.5025 0.2431 0.2553; H 0.5618 0.3243 0.2157; H 0.1979 0.9880 0.9762; H 0.2735 0.9113 0.9480; H 0.1880 0.9963 0.8891; H 0.5053 0.1630 0.8697; H 0.5559 0.0670 0.9336; H 0.5840 0.2029 0.9543; H 0.0958 0.2844 0.7872; H 0.1614 0.3448 0.7432; H 0.0806 0.4212 0.7638; H 0.3426 0.6678 0.9505; H 0.3744 0.6447 0.8788; H 0.4531 0.6094 0.9649"}, "gas": {"Fe(C6H6NO2)3": {"search": "The learned potential OrbMol-v2 relaxed 32 shaken starts, with any groups turned, and no other isomer tried. DFT relaxed the shape that it has in the crystal's start, and the potential's lowest. They ended within 0.3 kJ/mol.", "ligand_atoms_at_bonding_distance": "Fe has 6 O", "dipole_D_in_r²SCAN": 1.64, "structure_Å": "Fe -0.225 0.259 -0.254; O -1.581 1.528 0.467; O 0.879 0.773 1.375; O -1.413 -0.440 -1.691; O -0.920 -1.300 0.851; O 1.323 -0.951 -0.778; O 0.652 1.614 -1.422; N -1.468 2.531 5.091; N -2.680 -4.998 -1.522; N 5.284 1.157 -2.286; C -1.182 2.176 4.015; C -2.290 -3.933 -1.240; C 4.175 0.946 -1.981; C -0.836 1.734 2.711; C -1.807 -2.643 -0.898; C 2.832 0.691 -1.599; C -1.789 1.909 1.666; C 0.474 1.207 2.501; C -1.842 -1.624 -1.895; C -1.381 -2.415 0.446; C 2.494 -0.623 -1.153; C 1.877 1.739 -1.753; C -3.100 2.582 1.957; C 1.444 1.163 3.648; C -2.418 -1.926 -3.248; C -1.484 -3.527 1.451; C 3.553 -1.689 -1.129; C 2.302 3.053 -2.342; H -2.940 3.560 2.436; H -3.681 1.975 2.671; H -3.667 2.703 1.028; H 2.425 0.835 3.287; H 1.081 0.461 4.416; H 1.525 2.146 4.136; H -2.438 -1.012 -3.852; H -3.431 -2.346 -3.159; H -1.805 -2.691 -3.753; H -2.496 -3.959 1.462; H -0.798 -4.344 1.173; H -1.219 -3.149 2.445; H 4.323 -1.431 -0.384; H 4.067 -1.759 -2.099; H 3.099 -2.651 -0.868; H 1.429 3.704 -2.460; H 2.801 2.905 -3.312; H 3.040 3.538 -1.682"}}}, "run_times": ["r²SCAN single point on a molecule, to choose its spin, in VASP, 3 runs (46 atoms): 220 to 282 s each on 16 vCPUs (AMD EPYC).", "rev-vdW-DF2 relaxation of a crystal and its cell in VASP, 2 runs (368 atoms): 11,111 to 11,162 s each on 32 vCPUs (AMD EPYC, Intel Xeon).", "single points on a crystal, up to r²SCAN+rVV10, in VASP (368 atoms): 9,398 s on 32 vCPUs (AMD EPYC).", "rev-vdW-DF2 single point on a molecule in its crystal's shape, in VASP, 2 runs (46 atoms): 1,129 to 3,993 s each on 16 vCPUs (AMD EPYC).", "a search of a molecule's shapes, with the learned potential OrbMol-v2 (46 atoms): 147 s on 8 vCPUs (AMD EPYC).", "rev-vdW-DF2 relaxation of a molecule in VASP, 2 runs (46 atoms): 2,754 to 3,903 s each on 16 vCPUs (AMD EPYC).", "single points on a molecule, up to r²SCAN+rVV10, in VASP (46 atoms): 5,796 s on 16 vCPUs (AMD EPYC).", "single points on a molecule, up to PBE0, in VASP (46 atoms): 6,399 s on 16 vCPUs (AMD EPYC)."]}